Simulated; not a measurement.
{"material": "WNi₄ on Si(110)", "family": "metallic compounds on silicon and germanium", "design": {"semiconductor": "Si", "face": "(110)", "contact": "WNi4"}, "name": "WNi₄ on Si(110)", "semiconductor": "Si", "semiconductor_face": "(110)", "contact": "WNi4", "contact_structure": "relaxed from COD 1523560", "contact_space_group": "I4/m", "spin": "none, so any magnetic order is left out", "terminating_element": null, "segregated_element": null, "method": "Periodic cells of alternating semiconductor and contact, each with two interfaces and its own orientation of the contact, which takes the strain. The learned potential PET-MAD chose each cell's endings and arrangement. Our DFT code then relaxed all but the semiconductor's middle in r²SCAN (PAW, 480 eV). A barrier joins r²SCAN's Fermi level to the bulk's HSE06 band edges through the electrostatic potential in that middle, with spin–orbit coupling in the valence edge. It and the interface energy are means of the cell's two interfaces. The interface energy is against the bulk semiconductor and the strained contact, whose strain energy is the learned potential's, at the chemical potentials given, and against the pure element for any added atoms. A relaxation has settled once its forces are under 0.12 eV/Å and the next step promises under 0.03 eV, or once they are under 0.35 eV/Å and two steps have gained under 0.03 eV.", "check_against_measurements": {"summary": "This method failed its comparison with measurements on such contacts. Against published barriers of 12 compound contacts on Si and Ge, half of them sputtered nitrides and most with one reading, it was 0.30 eV off (root mean square). The difference between two contacts was 0.36 eV off, which is worse than the 0.26 eV of predicting none, and had the right sign in only 7 of 18 pairs that differ by 0.2 eV or more. Three of the nitrides, including the worst miss, had an amorphous layer at the interface, which the calculation lacks, but it fails without them too. SiGe and interface energies are unchecked. So these values are this method's, and aren't known to be a real contact's.", "properties": {}}, "notes": ["every interface is clean and at 0 K; the search lets the outer 3 to 4 Å of each crystal mix, which for a reactive metal can take up most or all of the contact, as that may be only 11 Å thick", "the search is short and can miss the lowest arrangement, and the barriers have no image lowering or band bending", "the k-mesh is shifted to leave out the zone's centre, so states at a band's very edge aren't sampled; a negative barrier means that the Fermi level lies in the band, and its size is rough", "VASP supplied the band edges' small steps from the k-mesh to the true extrema, and the spin–orbit shift"], "caution": "Some of these results are doubtful; see the notes after them.", "electron_barrier_eV": 0.65, "hole_barrier_eV": 0.47, "hse06_band_gap_eV": 1.12, "interface_energy_J_per_m2": -0.73, "values_are": "means over the cells", "cells_without_a_result": 0, "barrier_standard_error_eV": 0.07, "barrier_standard_error_is": "from the 0.14 eV by which such a contact's cells usually scatter", "chemical_potentials_against_the_elements_eV": {"Si": 0.0, "W": -0.15, "Ni": -0.04}, "cells": [{"contact_face": "(110)", "contact_strains_percent": [4.8, -5.8], "area_angstrom2": 83.7, "formula": "Ni98Si119W18", "electron_barrier_eV": 0.66, "hole_barrier_eV": 0.46, "interface_energy_J_per_m2": -1.09, "k_mesh": [4, 2, 1], "largest_force_eV_per_angstrom": 0.068, "relaxation_settled": true, "thickest_mixed_layer_angstrom": 4.1, "contact_atoms": 116, "contact_atoms_over_3.6_angstrom_from_the_semiconductors": 51, "structure_from_the_learned_potential": {"lattice_angstrom": [[3.846, 5.44, 0.0], [-11.539, 5.44, 0.0], [2.322, 1.554, 42.432]], "species": ["W", "W", "W", "W", "W", "W", "Ni", "Ni", "Ni", "Ni", "Ni", "Ni", "Ni", "Ni", "Ni", "Ni", "Ni", "Ni", "Si", "Si", "Ni", "Si", "Ni", "Ni", "Si", "Si", "Si", "Ni", "Si", "Ni", "Ni", "Ni", "Ni", "Ni", "Ni", "Ni", "Ni", "Si", "Si", "Si", "Si", "Si", "Si", "Si", "Ni", "Si", "Si", "Si", "Si", "Si", "Si", "Si", "Si", "Si", "Si", "Si", "Si", "Si", "Si", "Si", "Si", "Si", "Si", "Si", "Si", "Si", "Si", "Si", "Si", "Si", "Si", "Si", "Si", "Si", "Si", "Si", "Si", "Si", "Si", "Si", "Si", "Si", "Si", "Si", "Si", "Si", "Si", "Si", "Si", "Si", "Si", "Si", "Si", "Si", "Si", "Si", "Si", "Si", "Si", "Si", "Si", "Si", "Si", "Si", "Si", "Si", "Si", "Si", "Si", "Si", "Si", "Si", "Si", "Si", "Si", "Si", "Si", "Si", "Si", "Si", "Si", "Si", "Si", "Si", "Si", "Si", "Si", "Si", "Si", "Si", "Si", "Si", "Si", "Si", "Ni", "Si", "Si", "Si", "Si", "Ni", "Ni", "Si", "Si", "Si", "Ni", "Ni", "Ni", "Ni", "Ni", "Ni", "Si", "Si", "Si", "Ni", "Si", "Si", "Si", "Si", "Ni", "Ni", "Ni", "Si", "Si", "Ni", "Ni", "Ni", "Ni", "Ni", "Ni", "Ni", "Ni", "Ni", "Ni", "Ni", "Ni", "W", "W", "W", "W", "W", "W", "Ni", "Ni", "Ni", "Ni", "Ni", "Ni", "Ni", "Ni", "Ni", "Ni", "Ni", "Ni", "Ni", "Ni", "Ni", "Ni", "Ni", "Ni", "Ni", "Ni", "Ni", "Ni", "Ni", "Ni", "W", "W", "W", "W", "W", "W", "Ni", "Ni", "Ni", "Ni", "Ni", "Ni", "Ni", "Ni", "Ni", "Ni", "Ni", "Ni", "Ni", "Ni", "Ni", "Ni", "Ni", "Ni", "Ni", "Ni", "Ni", "Ni", "Ni", "Ni"], "cartesian_positions_angstrom": [[-8.44, 7.803, -17.29], [-2.726, 4.955, -17.252], [0.446, 5.891, -17.247], [-5.924, 4.045, -17.138], [-5.163, 8.727, -17.016], [-0.132, 1.381, -17.112], [2.476, 4.715, -16.399], [-3.906, 2.814, -16.406], [-6.326, 6.546, -16.246], [-3.226, 7.419, -16.277], [-0.732, 3.729, -16.266], [-9.715, 5.652, -16.165], [-7.135, 8.896, -15.547], [-1.977, 1.574, -15.456], [1.349, 2.64, -15.409], [-7.645, 4.517, -15.238], [-1.289, 5.995, -15.319], [-4.012, 5.377, -15.148], [-8.186, 6.955, -14.928], [0.781, 4.894, -14.818], [-5.44, 3.389, -14.764], [-2.532, 3.704, -14.77], [-5.031, 7.767, -14.501], [-0.177, 0.042, -14.378], [-6.06, 5.701, -14.068], [-2.799, 7.135, -14.006], [-5.813, 9.87, -13.993], [-0.639, 3.08, -13.58], [-10.386, 6.942, -13.41], [1.738, 6.219, -13.124], [-7.262, 8.317, -13.085], [-8.231, 5.805, -13.049], [1.738, 3.723, -13.043], [-2.139, 5.078, -12.939], [-0.629, 7.302, -12.816], [-4.336, 6.176, -12.638], [-5.94, 4.064, -12.52], [-8.1, 10.269, -12.124], [0.017, 5.025, -12.158], [-2.212, 2.651, -11.931], [-5.364, 8.024, -11.885], [-2.606, 7.488, -11.591], [-3.933, 4.188, -11.6], [-8.84, 7.553, -11.636], [-6.7, 6.386, -11.393], [-7.815, 4.298, -11.337], [-0.055, 0.132, -9.843], [0.037, 5.498, -9.775], [-1.948, 1.546, -9.765], [-9.619, 6.829, -9.558], [-1.987, 6.652, -9.503], [-5.645, 6.729, -9.495], [-3.851, 5.232, -9.463], [-7.707, 5.5, -9.368], [-7.701, 9.594, -7.858], [0.005, 4.147, -7.788], [-1.879, 2.723, -7.718], [-5.777, 8.22, -7.714], [-1.936, 8.085, -7.64], [1.913, 2.8, -7.708], [-7.655, 4.043, -7.571], [-3.85, 3.956, -7.563], [-5.779, 6.83, -5.783], [-1.928, 6.749, -5.729], [-9.616, 6.833, -5.793], [-1.89, 1.359, -5.789], [-7.694, 5.471, -5.727], [-3.872, 5.434, -5.747], [-11.52, 5.432, -5.827], [0.022, 5.437, -5.796], [-7.693, 4.08, -3.846], [-3.846, 4.08, -3.846], [-7.693, 9.519, -3.846], [0.0, 4.08, -3.846], [-5.77, 8.159, -3.846], [-5.77, 2.72, -3.846], [-9.616, 8.159, -3.846], [-1.923, 2.72, -3.846], [-5.77, 6.8, -1.923], [-1.923, 6.8, -1.923], [-9.616, 6.8, -1.923], [-1.923, 1.36, -1.923], [-7.693, 5.44, -1.923], [-3.846, 5.44, -1.923], [-11.539, 5.44, -1.923], [0.0, 5.44, -1.923], [-7.693, 4.08, 0.0], [-3.846, 4.08, 0.0], [-7.693, 9.519, 0.0], [0.0, 4.08, 0.0], [-5.77, 8.159, 0.0], [-5.77, 2.72, 0.0], [-9.616, 8.159, 0.0], [-1.923, 2.72, 0.0], [-5.77, 6.8, 1.923], [-1.923, 6.8, 1.923], [-9.616, 6.8, 1.923], [-1.923, 1.36, 1.923], [-7.693, 5.44, 1.923], [-3.846, 5.44, 1.923], [-11.539, 5.44, 1.923], [0.0, 5.44, 1.923], [-7.693, 4.08, 3.846], [-3.846, 4.08, 3.846], [-7.693, 9.519, 3.846], [0.0, 4.08, 3.846], [-5.77, 8.159, 3.846], [-5.77, 2.72, 3.846], [-9.616, 8.159, 3.846], [-1.923, 2.72, 3.846], [-5.784, 6.824, 5.826], [-1.942, 6.778, 5.749], [-9.61, 6.807, 5.773], [-1.907, 1.324, 5.726], [-7.698, 5.433, 5.806], [-3.871, 5.447, 5.743], [-11.517, 5.418, 5.799], [-0.006, 5.443, 5.754], [-3.846, 4.026, 7.593], [-1.915, 2.69, 7.608], [-5.802, 2.712, 7.65], [1.916, 2.765, 7.671], [-0.027, 4.087, 7.672], [-7.687, 9.537, 7.782], [-7.708, 4.076, 7.76], [-5.781, 8.151, 7.829], [-1.924, 1.34, 9.519], [-3.901, 5.248, 9.574], [-0.014, 5.458, 9.583], [-9.611, 6.852, 9.571], [-7.655, 10.904, 9.73], [-1.894, 7.09, 9.725], [-7.755, 5.431, 9.72], [-5.756, 6.701, 9.726], [-1.96, 5.253, 10.919], [-4.746, 3.603, 11.059], [-2.532, 2.912, 11.104], [0.24, 4.21, 11.614], [1.792, 2.409, 11.693], [-2.743, 7.802, 11.784], [-6.955, 6.606, 11.774], [-7.786, 4.425, 11.935], [-7.358, 10.007, 11.954], [-4.736, 6.712, 12.119], [-1.616, 3.882, 12.853], [-9.521, 5.951, 12.975], [-5.586, 4.608, 12.902], [2.065, 4.935, 12.943], [-5.68, 8.864, 13.062], [-8.144, 8.208, 13.163], [-2.129, 6.053, 13.13], [-2.514, 1.677, 13.23], [-0.128, 0.887, 13.75], [-7.559, 4.917, 14.423], [-2.923, 8.215, 14.078], [-6.36, 6.822, 14.045], [-3.564, 3.845, 14.02], [0.042, 4.821, 14.091], [-4.103, 6.067, 14.445], [-0.623, 7.118, 14.524], [-1.032, 2.671, 14.762], [2.263, 3.727, 14.885], [-9.821, 4.852, 14.972], [-1.914, 5.017, 15.272], [1.561, 6.04, 15.353], [-4.791, 8.246, 15.399], [-5.314, 3.962, 15.388], [-7.267, 8.258, 15.572], [1.108, 1.686, 15.494], [-7.917, 10.546, 16.293], [-2.589, 7.27, 16.191], [0.346, 4.005, 16.268], [-3.084, 2.937, 16.215], [-8.448, 6.12, 16.428], [-5.97, 6.19, 16.216], [-0.416, 6.302, 17.046], [-3.792, 5.22, 17.024], [-0.92, 1.933, 17.138], [-7.096, 4.135, 17.075], [-9.116, 8.4, 17.317], [-5.914, 9.457, 17.374], [-10.377, 6.351, 17.994], [-4.972, 3.136, 17.822], [1.698, 5.305, 17.89], [-7.025, 7.377, 18.104], [-4.49, 7.457, 17.865], [-1.638, 4.243, 17.801], [0.452, 3.247, 18.761], [-5.696, 5.413, 18.698], [-2.862, 2.186, 18.675], [-7.797, 9.738, 18.891], [-8.262, 5.363, 18.923], [-2.35, 6.542, 18.636], [-0.776, 1.178, 19.545], [-6.902, 3.387, 19.465], [-0.238, 5.584, 19.466], [-8.986, 7.639, 19.652], [-5.654, 8.703, 19.69], [-3.54, 4.518, 19.44], [-1.456, 3.537, 20.312], [-6.877, 6.654, 20.492], [-4.767, 2.492, 20.289], [1.829, 4.562, 20.389], [-10.239, 5.603, 20.425], [-4.276, 6.809, 20.285], [-2.672, 1.468, 21.123], [-8.176, 4.541, 21.302], [-2.128, 5.869, 21.1], [0.618, 2.483, 21.196], [-7.619, 8.948, 21.273], [-5.367, 4.785, 21.162], [3.245, 5.842, 22.003], [-2.794, 8.148, 21.967], [-0.042, 4.836, 21.955], [-8.832, 6.844, 22.05], [-5.511, 7.902, 22.154], [-3.287, 3.806, 21.961], [-1.245, 2.783, 22.803], [-6.763, 5.815, 22.959], [-0.682, 7.233, 22.762], [2.009, 3.762, 22.854], [-6.244, 10.249, 22.863], [-3.988, 6.151, 22.824], [1.369, 6.152, 23.561], [-4.137, 9.164, 23.706], [-1.863, 5.202, 23.579], [0.812, 1.694, 23.625], [-7.504, 8.091, 23.663], [-5.136, 4.171, 23.646], [-3.084, 3.167, 24.419], [-8.68, 6.036, 24.515], [-2.441, 7.609, 24.452], [0.194, 4.092, 24.445], [-8.176, 10.484, 24.466], [-5.498, 6.99, 24.623]]}, "structure_relaxed_in_r2scan": {"lattice_angstrom": [[3.846, 5.44, 0.0], [-11.539, 5.44, 0.0], [2.31, 1.512, 42.422]], "species": ["W", "W", "W", "W", "W", "W", "Ni", "Ni", "Ni", "Ni", "Ni", "Ni", "Ni", "Ni", "Ni", "Ni", "Ni", "Ni", "Si", "Si", "Ni", "Si", "Ni", "Ni", "Si", "Si", "Si", "Ni", "Si", "Ni", "Ni", "Ni", "Ni", "Ni", "Ni", "Ni", "Ni", "Si", "Si", "Si", "Si", "Si", "Si", "Si", "Ni", "Si", "Si", "Si", "Si", "Si", "Si", "Si", "Si", "Si", "Si", "Si", "Si", "Si", "Si", "Si", "Si", "Si", "Si", "Si", "Si", "Si", "Si", "Si", "Si", "Si", "Si", "Si", "Si", "Si", "Si", "Si", "Si", "Si", "Si", "Si", "Si", "Si", "Si", "Si", "Si", "Si", "Si", "Si", "Si", "Si", "Si", "Si", "Si", "Si", "Si", "Si", "Si", "Si", "Si", "Si", "Si", "Si", "Si", "Si", "Si", "Si", "Si", "Si", "Si", "Si", "Si", "Si", "Si", "Si", "Si", "Si", "Si", "Si", "Si", "Si", "Si", "Si", "Si", "Si", "Si", "Si", "Si", "Si", "Si", "Si", "Si", "Si", "Si", "Si", "Ni", "Si", "Si", "Si", "Si", "Ni", "Ni", "Si", "Si", "Si", "Ni", "Ni", "Ni", "Ni", "Ni", "Ni", "Si", "Si", "Si", "Ni", "Si", "Si", "Si", "Si", "Ni", "Ni", "Ni", "Si", "Si", "Ni", "Ni", "Ni", "Ni", "Ni", "Ni", "Ni", "Ni", "Ni", "Ni", "Ni", "Ni", "W", "W", "W", "W", "W", "W", "Ni", "Ni", "Ni", "Ni", "Ni", "Ni", "Ni", "Ni", "Ni", "Ni", "Ni", "Ni", "Ni", "Ni", "Ni", "Ni", "Ni", "Ni", "Ni", "Ni", "Ni", "Ni", "Ni", "Ni", "W", "W", "W", "W", "W", "W", "Ni", "Ni", "Ni", "Ni", "Ni", "Ni", "Ni", "Ni", "Ni", "Ni", "Ni", "Ni", "Ni", "Ni", "Ni", "Ni", "Ni", "Ni", "Ni", "Ni", "Ni", "Ni", "Ni", "Ni"], "cartesian_positions_angstrom": [[-8.452, 7.784, -17.308], [-2.707, 5.001, -17.259], [0.461, 5.935, -17.244], [-5.906, 4.083, -17.133], [-5.187, 8.716, -17.034], [-0.138, 1.39, -17.106], [2.471, 4.734, -16.392], [-3.875, 2.868, -16.391], [-6.356, 6.546, -16.257], [-3.233, 7.45, -16.275], [-0.706, 3.759, -16.284], [-9.729, 5.664, -16.152], [-7.163, 8.89, -15.535], [-1.984, 1.596, -15.446], [1.365, 2.671, -15.415], [-7.672, 4.539, -15.24], [-1.274, 5.998, -15.311], [-4.018, 5.37, -15.164], [-8.194, 6.951, -14.925], [0.792, 4.896, -14.814], [-5.476, 3.398, -14.793], [-2.474, 3.766, -14.808], [-5.051, 7.766, -14.49], [-0.198, 0.047, -14.358], [-6.07, 5.702, -14.084], [-2.818, 7.143, -14.026], [-5.834, 9.876, -13.998], [-0.664, 3.082, -13.57], [-10.376, 6.938, -13.444], [1.68, 6.193, -13.109], [-7.249, 8.293, -13.091], [-8.247, 5.803, -13.039], [1.683, 3.694, -13.004], [-2.159, 5.07, -12.917], [-0.642, 7.316, -12.846], [-4.341, 6.186, -12.65], [-5.944, 4.077, -12.529], [-8.132, 10.245, -12.144], [-0.014, 5.002, -12.136], [-2.25, 2.656, -11.941], [-5.365, 8.023, -11.887], [-2.578, 7.461, -11.61], [-3.961, 4.22, -11.576], [-8.826, 7.556, -11.637], [-6.689, 6.378, -11.397], [-7.804, 4.279, -11.328], [-0.057, 0.119, -9.861], [0.04, 5.491, -9.758], [-1.948, 1.551, -9.768], [-9.608, 6.814, -9.561], [-1.989, 6.64, -9.495], [-5.653, 6.7, -9.478], [-3.852, 5.219, -9.425], [-7.702, 5.48, -9.352], [-7.705, 9.59, -7.863], [0.009, 4.142, -7.779], [-1.873, 2.713, -7.71], [-5.785, 8.206, -7.71], [-1.939, 8.071, -7.63], [1.914, 2.788, -7.707], [-7.66, 4.02, -7.563], [-3.848, 3.94, -7.538], [-5.785, 6.824, -5.781], [-1.926, 6.745, -5.724], [-9.616, 6.828, -5.792], [-1.888, 1.354, -5.785], [-7.696, 5.46, -5.732], [-3.873, 5.431, -5.74], [-11.522, 5.424, -5.83], [0.021, 5.434, -5.795], [-7.693, 4.08, -3.846], [-3.846, 4.08, -3.846], [-7.693, 9.519, -3.846], [0.0, 4.08, -3.846], [-5.77, 8.159, -3.846], [-5.77, 2.72, -3.846], [-9.616, 8.159, -3.846], [-1.923, 2.72, -3.846], [-5.77, 6.8, -1.923], [-1.923, 6.8, -1.923], [-9.616, 6.8, -1.923], [-1.923, 1.36, -1.923], [-7.693, 5.44, -1.923], [-3.846, 5.44, -1.923], [-11.539, 5.44, -1.923], [0.0, 5.44, -1.923], [-7.693, 4.08, 0.0], [-3.846, 4.08, 0.0], [-7.693, 9.519, 0.0], [0.0, 4.08, 0.0], [-5.77, 8.159, 0.0], [-5.77, 2.72, 0.0], [-9.616, 8.159, 0.0], [-1.923, 2.72, 0.0], [-5.77, 6.8, 1.923], [-1.923, 6.8, 1.923], [-9.616, 6.8, 1.923], [-1.923, 1.36, 1.923], [-7.693, 5.44, 1.923], [-3.846, 5.44, 1.923], [-11.539, 5.44, 1.923], [0.0, 5.44, 1.923], [-7.693, 4.08, 3.846], [-3.846, 4.08, 3.846], [-7.693, 9.519, 3.846], [0.0, 4.08, 3.846], [-5.77, 8.159, 3.846], [-5.77, 2.72, 3.846], [-9.616, 8.159, 3.846], [-1.923, 2.72, 3.846], [-5.779, 6.822, 5.834], [-1.935, 6.774, 5.745], [-9.599, 6.805, 5.767], [-1.897, 1.321, 5.721], [-7.691, 5.428, 5.812], [-3.866, 5.442, 5.744], [-11.506, 5.418, 5.798], [0.003, 5.44, 5.752], [-3.83, 4.026, 7.597], [-1.9, 2.692, 7.596], [-5.784, 2.709, 7.638], [1.937, 2.761, 7.656], [-0.006, 4.084, 7.662], [-7.669, 9.534, 7.775], [-7.696, 4.064, 7.764], [-5.774, 8.135, 7.847], [-1.891, 1.335, 9.504], [-3.842, 5.276, 9.557], [0.012, 5.47, 9.553], [-9.578, 6.84, 9.545], [-7.63, 10.901, 9.723], [-1.867, 7.055, 9.694], [-7.739, 5.387, 9.739], [-5.724, 6.677, 9.766], [-1.915, 5.244, 10.915], [-4.668, 3.65, 11.084], [-2.479, 2.953, 11.043], [0.274, 4.242, 11.583], [1.759, 2.412, 11.652], [-2.617, 7.85, 11.771], [-7.034, 6.511, 11.804], [-7.832, 4.344, 11.966], [-7.409, 10.074, 11.974], [-4.793, 7.094, 12.073], [-1.595, 3.865, 12.842], [-9.578, 6.019, 13.006], [-5.586, 4.601, 12.922], [2.044, 4.988, 12.964], [-5.765, 8.967, 13.124], [-8.168, 8.232, 13.111], [-2.152, 6.046, 13.097], [-2.532, 1.701, 13.25], [-0.15, 0.973, 13.712], [-7.557, 4.962, 14.404], [-2.894, 8.249, 14.081], [-6.339, 6.851, 14.002], [-3.565, 3.862, 14.002], [0.049, 4.807, 14.103], [-4.111, 6.117, 14.383], [-0.641, 7.145, 14.511], [-1.056, 2.699, 14.784], [2.246, 3.739, 14.864], [-9.852, 4.874, 14.987], [-1.922, 5.064, 15.234], [1.559, 6.06, 15.357], [-4.809, 8.296, 15.361], [-5.297, 4.017, 15.394], [-7.314, 8.241, 15.548], [1.086, 1.689, 15.498], [-7.942, 10.53, 16.315], [-2.583, 7.32, 16.186], [0.352, 4.024, 16.285], [-3.08, 2.97, 16.208], [-8.492, 6.091, 16.426], [-5.957, 6.238, 16.202], [-0.409, 6.334, 17.051], [-3.778, 5.257, 17.028], [-0.928, 1.954, 17.151], [-7.075, 4.182, 17.087], [-9.133, 8.399, 17.325], [-5.947, 9.427, 17.386], [-10.396, 6.341, 17.998], [-4.957, 3.188, 17.81], [1.689, 5.336, 17.896], [-7.053, 7.339, 18.088], [-4.462, 7.51, 17.859], [-1.635, 4.287, 17.784], [0.441, 3.26, 18.752], [-5.657, 5.448, 18.697], [-2.857, 2.216, 18.666], [-7.818, 9.729, 18.876], [-8.288, 5.331, 18.912], [-2.326, 6.589, 18.632], [-0.782, 1.184, 19.561], [-6.87, 3.438, 19.481], [-0.24, 5.616, 19.488], [-9.017, 7.617, 19.644], [-5.704, 8.668, 19.681], [-3.515, 4.561, 19.454], [-1.445, 3.549, 20.304], [-6.922, 6.59, 20.48], [-4.75, 2.532, 20.283], [1.819, 4.548, 20.384], [-10.259, 5.566, 20.412], [-4.246, 6.864, 20.296], [-2.668, 1.48, 21.13], [-8.233, 4.48, 21.303], [-2.118, 5.907, 21.118], [0.604, 2.48, 21.202], [-7.643, 8.916, 21.275], [-5.322, 4.843, 21.172], [3.23, 5.839, 22.004], [-2.743, 8.22, 21.988], [-0.044, 4.862, 21.964], [-8.862, 6.81, 22.04], [-5.57, 7.854, 22.149], [-3.27, 3.845, 21.966], [-1.251, 2.79, 22.798], [-6.81, 5.736, 22.927], [-0.663, 7.263, 22.761], [2.001, 3.745, 22.829], [-6.267, 10.217, 22.859], [-3.95, 6.196, 22.82], [1.377, 6.155, 23.58], [-4.18, 9.085, 23.704], [-1.858, 5.211, 23.601], [0.795, 1.675, 23.633], [-7.551, 8.027, 23.664], [-5.1, 4.211, 23.659], [-3.073, 3.161, 24.438], [-8.705, 5.982, 24.514], [-2.427, 7.623, 24.472], [0.204, 4.082, 24.44], [-8.182, 10.438, 24.456], [-5.544, 6.905, 24.627]]}}, {"contact_face": "(110)", "contact_strains_percent": [4.8, -5.8], "area_angstrom2": 83.7, "formula": "Ni95Si121W18", "electron_barrier_eV": 0.71, "hole_barrier_eV": 0.41, "interface_energy_J_per_m2": -0.87, "k_mesh": [4, 2, 1], "largest_force_eV_per_angstrom": 0.072, "relaxation_settled": true, "thickest_mixed_layer_angstrom": 3.3, "contact_atoms": 113, "contact_atoms_over_3.6_angstrom_from_the_semiconductors": 54, "structure_from_the_learned_potential": {"lattice_angstrom": [[3.846, 5.44, 0.0], [-11.539, 5.44, 0.0], [-5.044, -0.943, 42.752]], "species": ["W", "W", "W", "W", "W", "W", "Ni", "Ni", "Ni", "Ni", "Ni", "Ni", "Ni", "Ni", "Ni", "Ni", "Ni", "Ni", "Si", "Ni", "Ni", "Si", "Ni", "Ni", "Si", "Si", "Ni", "Ni", "Ni", "Ni", "Si", "Si", "Si", "Si", "Ni", "Ni", "Ni", "Ni", "Si", "Si", "Si", "Si", "Si", "Si", "Si", "Si", "Si", "Si", "Si", "Si", "Si", "Si", "Si", "Si", "Si", "Si", "Si", "Si", "Si", "Si", "Si", "Si", "Si", "Si", "Si", "Si", "Si", "Si", "Si", "Si", "Si", "Si", "Si", "Si", "Si", "Si", "Si", "Si", "Si", "Si", "Si", "Si", "Si", "Si", "Si", "Si", "Si", "Si", "Si", "Si", "Si", "Si", "Si", "Si", "Si", "Si", "Si", "Si", "Si", "Si", "Si", "Si", "Si", "Si", "Si", "Si", "Si", "Si", "Si", "Si", "Si", "Si", "Si", "Si", "Si", "Si", "Si", "Si", "Si", "Si", "Si", "Si", "Si", "Si", "Si", "Si", "Si", "Si", "Si", "Si", "Si", "Si", "Si", "Si", "Si", "Si", "Si", "Si", "Si", "Ni", "Si", "Si", "Si", "Ni", "Ni", "Ni", "Ni", "Si", "Si", "Si", "Ni", "Ni", "Ni", "Ni", "Si", "Ni", "Ni", "Si", "Si", "Si", "Si", "Si", "Ni", "Ni", "Ni", "Ni", "Ni", "Ni", "Ni", "Ni", "Ni", "Ni", "Ni", "Ni", "W", "W", "W", "W", "W", "W", "Ni", "Ni", "Ni", "Ni", "Ni", "Ni", "Ni", "Ni", "Ni", "Ni", "Ni", "Ni", "Ni", "Ni", "Ni", "Ni", "Ni", "Ni", "Ni", "Ni", "Ni", "Ni", "Ni", "Ni", "W", "W", "W", "W", "W", "W", "Ni", "Ni", "Ni", "Ni", "Ni", "Ni", "Ni", "Ni", "Ni", "Ni", "Ni", "Ni", "Ni", "Ni", "Ni", "Ni", "Ni", "Ni", "Ni", "Ni", "Ni", "Ni", "Ni", "Ni"], "cartesian_positions_angstrom": [[1.055, 1.924, -17.332], [2.968, 4.57, -17.277], [-3.467, 2.805, -17.266], [-1.571, 5.511, -17.244], [-4.105, 9.169, -17.218], [-6.018, 6.441, -17.226], [-3.969, 5.057, -16.445], [-6.533, 8.749, -16.407], [-1.98, 7.812, -16.394], [-1.358, 1.426, -16.402], [-8.406, 6.043, -16.352], [0.53, 4.132, -16.358], [0.087, 6.435, -15.654], [-4.322, 7.322, -15.611], [-6.331, 4.647, -15.576], [-1.797, 3.665, -15.565], [-10.771, 5.711, -15.513], [-9.09, 8.255, -15.279], [2.032, 5.188, -14.895], [-2.349, 5.912, -14.832], [-4.087, 3.272, -14.801], [0.02, 2.439, -14.775], [-6.639, 7.024, -14.701], [-4.887, 9.573, -14.677], [-7.258, 9.286, -14.214], [-9.155, 6.312, -13.981], [-2.597, 8.32, -13.872], [-0.166, 4.759, -13.846], [-4.725, 5.332, -13.805], [-2.284, 1.71, -13.722], [-0.781, 6.943, -13.539], [-7.02, 5.196, -13.379], [-4.684, 7.497, -13.358], [-2.358, 4.023, -13.339], [0.064, 0.68, -13.116], [2.058, 4.116, -12.884], [-7.866, 7.681, -12.672], [-2.753, 6.251, -12.411], [-10.041, 7.526, -11.823], [-1.212, 2.117, -11.782], [-4.148, 4.466, -11.764], [0.069, 4.121, -11.708], [-7.636, 9.807, -11.596], [-5.798, 2.799, -11.527], [-5.775, 8.303, -11.442], [-7.652, 4.23, -11.336], [0.033, 5.401, -9.714], [-1.875, 6.784, -9.687], [-3.86, 5.528, -9.678], [-1.876, 1.303, -9.662], [-9.677, 6.77, -9.596], [-5.751, 6.917, -9.545], [-7.671, 5.577, -9.468], [-7.698, 10.793, -9.475], [-1.924, 2.726, -7.769], [-3.841, 4.095, -7.765], [-5.754, 2.722, -7.731], [-0.005, 4.095, -7.741], [1.892, 2.718, -7.698], [-7.658, 4.11, -7.642], [-5.73, 8.197, -7.604], [-7.699, 9.457, -7.595], [-5.74, 6.785, -5.74], [-1.914, 6.807, -5.788], [-9.628, 6.794, -5.771], [-1.935, 1.382, -5.8], [-7.68, 5.461, -5.735], [-3.826, 5.423, -5.794], [-11.559, 5.451, -5.745], [-0.002, 5.439, -5.791], [-7.693, 4.08, -3.846], [-3.846, 4.08, -3.846], [-7.693, 9.519, -3.846], [0.0, 4.08, -3.846], [-5.77, 8.159, -3.846], [-5.77, 2.72, -3.846], [-9.616, 8.159, -3.846], [-1.923, 2.72, -3.846], [-5.77, 6.8, -1.923], [-1.923, 6.8, -1.923], [-9.616, 6.8, -1.923], [-1.923, 1.36, -1.923], [-7.693, 5.44, -1.923], [-3.846, 5.44, -1.923], [-11.539, 5.44, -1.923], [0.0, 5.44, -1.923], [-7.693, 4.08, 0.0], [-3.846, 4.08, 0.0], [-7.693, 9.519, 0.0], [0.0, 4.08, 0.0], [-5.77, 8.159, 0.0], [-5.77, 2.72, 0.0], [-9.616, 8.159, 0.0], [-1.923, 2.72, 0.0], [-5.77, 6.8, 1.923], [-1.923, 6.8, 1.923], [-9.616, 6.8, 1.923], [-1.923, 1.36, 1.923], [-7.693, 5.44, 1.923], [-3.846, 5.44, 1.923], [-11.539, 5.44, 1.923], [0.0, 5.44, 1.923], [-7.693, 4.08, 3.846], [-3.846, 4.08, 3.846], [-7.693, 9.519, 3.846], [0.0, 4.08, 3.846], [-5.77, 8.159, 3.846], [-5.77, 2.72, 3.846], [-9.616, 8.159, 3.846], [-1.923, 2.72, 3.846], [-5.758, 6.803, 5.773], [-1.926, 6.828, 5.786], [-9.622, 6.77, 5.744], [-1.941, 1.35, 5.778], [-7.684, 5.439, 5.782], [-3.833, 5.443, 5.785], [-11.557, 5.427, 5.771], [-0.022, 5.44, 5.757], [-0.032, 4.021, 7.628], [1.888, 2.69, 7.649], [-5.745, 2.775, 7.709], [-5.76, 8.173, 7.694], [-7.72, 9.481, 7.681], [-7.687, 4.106, 7.74], [-1.952, 2.683, 7.727], [-3.818, 4.125, 7.751], [-0.043, 5.373, 9.517], [-9.705, 6.753, 9.55], [-1.887, 6.823, 9.593], [-5.703, 6.806, 9.604], [-7.745, 10.791, 9.63], [-7.697, 5.528, 9.643], [-1.971, 1.288, 9.653], [-3.789, 5.42, 9.744], [-5.651, 8.227, 11.477], [1.758, 2.641, 11.477], [-7.765, 9.295, 11.505], [-0.014, 4.196, 11.548], [-5.011, 2.473, 11.597], [-3.682, 4.371, 11.724], [-2.528, 2.228, 11.763], [-7.903, 4.549, 11.767], [-2.49, 6.032, 12.688], [-5.906, 4.246, 12.738], [-0.139, 6.051, 12.85], [-3.916, 7.986, 13.062], [-1.66, 3.899, 13.045], [-5.508, 6.365, 13.137], [-9.814, 6.631, 13.323], [3.603, 5.123, 13.418], [-6.544, 8.31, 13.697], [0.845, 3.774, 13.693], [-1.695, 1.369, 13.755], [-7.746, 5.694, 13.761], [-3.858, 4.149, 13.995], [-1.627, 7.637, 14.051], [-10.132, 4.981, 14.891], [-6.258, 4.192, 14.942], [0.647, 5.728, 14.963], [-8.271, 7.667, 14.967], [-3.678, 6.763, 15.004], [-1.001, 3.108, 15.024], [-1.704, 5.388, 15.347], [2.704, 4.5, 15.44], [-6.08, 6.466, 15.496], [0.935, 1.896, 15.492], [-3.447, 2.561, 15.491], [-4.457, 8.934, 15.579], [-4.166, 4.894, 16.23], [-8.536, 5.919, 16.445], [-1.529, 1.342, 16.414], [-2.19, 7.752, 16.47], [-6.769, 8.624, 16.473], [0.384, 4.11, 16.498], [-11.015, 5.485, 17.26], [-2.071, 3.664, 17.355], [-0.169, 6.398, 17.373], [-6.579, 4.607, 17.396], [-9.124, 8.207, 17.399], [-4.644, 7.269, 17.408], [-5.112, 9.573, 18.097], [-7.023, 6.875, 18.155], [0.021, 2.307, 18.101], [-4.443, 3.27, 18.097], [1.986, 5.064, 18.108], [-2.578, 5.927, 18.068], [-2.963, 8.198, 18.972], [-4.903, 5.476, 19.003], [-9.397, 6.372, 18.966], [-2.339, 1.86, 18.965], [-7.457, 9.142, 18.966], [-0.401, 4.571, 18.97], [-7.285, 5.032, 19.779], [-5.348, 7.766, 19.774], [1.701, 3.224, 19.759], [-2.777, 4.137, 19.749], [-0.208, 0.51, 19.746], [-0.876, 6.852, 19.74], [-5.145, 3.656, 20.61], [-3.224, 6.385, 20.602], [-7.717, 7.298, 20.597], [-0.659, 2.754, 20.599], [-9.634, 4.568, 20.614], [1.272, 5.478, 20.596], [-5.614, 5.938, 21.43], [-3.683, 8.652, 21.431], [-8.17, 9.571, 21.421], [-1.118, 5.031, 21.41], [-10.097, 6.844, 21.421], [-3.043, 2.312, 21.403], [-7.995, 5.504, 22.237], [-6.081, 8.214, 22.244], [0.983, 3.685, 22.237], [-3.504, 4.594, 22.221], [-0.937, 0.964, 22.237], [-1.584, 7.3, 22.235], [-5.868, 4.114, 23.079], [-3.945, 6.83, 23.082], [-8.442, 7.749, 23.08], [-1.373, 3.214, 23.074], [-10.353, 5.034, 23.086], [0.548, 5.933, 23.067], [-6.32, 6.386, 23.863], [-4.411, 9.122, 23.847], [2.668, 4.575, 23.867], [-1.826, 5.468, 23.861], [0.744, 1.871, 23.872], [-3.745, 2.781, 23.827], [-4.192, 4.99, 24.707], [-2.268, 7.728, 24.703], [-6.786, 8.643, 24.703], [0.312, 4.132, 24.733], [-8.671, 5.942, 24.714], [-1.611, 1.377, 24.697]]}, "structure_relaxed_in_r2scan": {"lattice_angstrom": [[3.846, 5.44, 0.0], [-11.539, 5.44, 0.0], [-5.033, -0.94, 42.731]], "species": ["W", "W", "W", "W", "W", "W", "Ni", "Ni", "Ni", "Ni", "Ni", "Ni", "Ni", "Ni", "Ni", "Ni", "Ni", "Ni", "Si", "Ni", "Ni", "Si", "Ni", "Ni", "Si", "Si", "Ni", "Ni", "Ni", "Ni", "Si", "Si", "Si", "Si", "Ni", "Ni", "Ni", "Ni", "Si", "Si", "Si", "Si", "Si", "Si", "Si", "Si", "Si", "Si", "Si", "Si", "Si", "Si", "Si", "Si", "Si", "Si", "Si", "Si", "Si", "Si", "Si", "Si", "Si", "Si", "Si", "Si", "Si", "Si", "Si", "Si", "Si", "Si", "Si", "Si", "Si", "Si", "Si", "Si", "Si", "Si", "Si", "Si", "Si", "Si", "Si", "Si", "Si", "Si", "Si", "Si", "Si", "Si", "Si", "Si", "Si", "Si", "Si", "Si", "Si", "Si", "Si", "Si", "Si", "Si", "Si", "Si", "Si", "Si", "Si", "Si", "Si", "Si", "Si", "Si", "Si", "Si", "Si", "Si", "Si", "Si", "Si", "Si", "Si", "Si", "Si", "Si", "Si", "Si", "Si", "Si", "Si", "Si", "Si", "Si", "Si", "Si", "Si", "Si", "Si", "Ni", "Si", "Si", "Si", "Ni", "Ni", "Ni", "Ni", "Si", "Si", "Si", "Ni", "Ni", "Ni", "Ni", "Si", "Ni", "Ni", "Si", "Si", "Si", "Si", "Si", "Ni", "Ni", "Ni", "Ni", "Ni", "Ni", "Ni", "Ni", "Ni", "Ni", "Ni", "Ni", "W", "W", "W", "W", "W", "W", "Ni", "Ni", "Ni", "Ni", "Ni", "Ni", "Ni", "Ni", "Ni", "Ni", "Ni", "Ni", "Ni", "Ni", "Ni", "Ni", "Ni", "Ni", "Ni", "Ni", "Ni", "Ni", "Ni", "Ni", "W", "W", "W", "W", "W", "W", "Ni", "Ni", "Ni", "Ni", "Ni", "Ni", "Ni", "Ni", "Ni", "Ni", "Ni", "Ni", "Ni", "Ni", "Ni", "Ni", "Ni", "Ni", "Ni", "Ni", "Ni", "Ni", "Ni", "Ni"], "cartesian_positions_angstrom": [[1.038, 1.923, -17.337], [2.97, 4.574, -17.301], [-3.47, 2.809, -17.254], [-1.584, 5.503, -17.228], [-4.118, 9.162, -17.219], [-6.029, 6.439, -17.233], [-3.972, 5.044, -16.436], [-6.532, 8.742, -16.424], [-1.971, 7.793, -16.378], [-1.348, 1.41, -16.396], [-8.411, 6.03, -16.367], [0.551, 4.137, -16.368], [0.086, 6.442, -15.643], [-4.339, 7.312, -15.612], [-6.346, 4.639, -15.598], [-1.787, 3.647, -15.562], [-10.778, 5.708, -15.51], [-9.093, 8.252, -15.32], [2.04, 5.186, -14.896], [-2.374, 5.873, -14.801], [-4.073, 3.283, -14.77], [0.037, 2.438, -14.763], [-6.714, 7.02, -14.724], [-4.931, 9.592, -14.683], [-7.268, 9.275, -14.223], [-9.135, 6.34, -13.99], [-2.636, 8.316, -13.916], [-0.138, 4.756, -13.857], [-4.783, 5.356, -13.838], [-2.306, 1.69, -13.704], [-0.83, 6.938, -13.556], [-7.041, 5.172, -13.388], [-4.766, 7.521, -13.369], [-2.311, 4.005, -13.308], [0.097, 0.674, -13.113], [2.077, 4.101, -12.9], [-7.824, 7.697, -12.655], [-2.85, 6.288, -12.42], [-10.002, 7.512, -11.829], [-1.191, 2.111, -11.782], [-4.163, 4.47, -11.809], [0.093, 4.112, -11.718], [-7.617, 9.803, -11.602], [-5.811, 2.807, -11.558], [-5.747, 8.319, -11.398], [-7.648, 4.26, -11.301], [0.034, 5.402, -9.722], [-1.877, 6.79, -9.692], [-3.838, 5.498, -9.689], [-1.876, 1.31, -9.656], [-9.681, 6.776, -9.591], [-5.724, 6.904, -9.53], [-7.664, 5.594, -9.441], [-7.696, 10.789, -9.469], [-1.913, 2.726, -7.762], [-3.833, 4.09, -7.769], [-5.748, 2.717, -7.738], [-0.003, 4.106, -7.739], [1.884, 2.717, -7.691], [-7.65, 4.111, -7.634], [-5.723, 8.197, -7.604], [-7.7, 9.447, -7.592], [-5.736, 6.788, -5.74], [-1.914, 6.81, -5.79], [-9.627, 6.792, -5.771], [-1.932, 1.384, -5.8], [-7.677, 5.46, -5.732], [-3.824, 5.42, -5.798], [-11.559, 5.447, -5.748], [-0.001, 5.442, -5.79], [-7.693, 4.08, -3.846], [-3.846, 4.08, -3.846], [-7.693, 9.519, -3.846], [0.0, 4.08, -3.846], [-5.77, 8.159, -3.846], [-5.77, 2.72, -3.846], [-9.616, 8.159, -3.846], [-1.923, 2.72, -3.846], [-5.77, 6.8, -1.923], [-1.923, 6.8, -1.923], [-9.616, 6.8, -1.923], [-1.923, 1.36, -1.923], [-7.693, 5.44, -1.923], [-3.846, 5.44, -1.923], [-11.539, 5.44, -1.923], [0.0, 5.44, -1.923], [-7.693, 4.08, 0.0], [-3.846, 4.08, 0.0], [-7.693, 9.519, 0.0], [0.0, 4.08, 0.0], [-5.77, 8.159, 0.0], [-5.77, 2.72, 0.0], [-9.616, 8.159, 0.0], [-1.923, 2.72, 0.0], [-5.77, 6.8, 1.923], [-1.923, 6.8, 1.923], [-9.616, 6.8, 1.923], [-1.923, 1.36, 1.923], [-7.693, 5.44, 1.923], [-3.846, 5.44, 1.923], [-11.539, 5.44, 1.923], [0.0, 5.44, 1.923], [-7.693, 4.08, 3.846], [-3.846, 4.08, 3.846], [-7.693, 9.519, 3.846], [0.0, 4.08, 3.846], [-5.77, 8.159, 3.846], [-5.77, 2.72, 3.846], [-9.616, 8.159, 3.846], [-1.923, 2.72, 3.846], [-5.752, 6.807, 5.775], [-1.921, 6.834, 5.787], [-9.62, 6.773, 5.751], [-1.939, 1.355, 5.782], [-7.68, 5.443, 5.779], [-3.825, 5.446, 5.785], [-11.559, 5.43, 5.774], [-0.02, 5.443, 5.754], [-0.028, 4.026, 7.626], [1.895, 2.694, 7.657], [-5.731, 2.789, 7.701], [-5.754, 8.179, 7.69], [-7.714, 9.488, 7.689], [-7.682, 4.11, 7.727], [-1.951, 2.688, 7.726], [-3.809, 4.142, 7.751], [-0.042, 5.397, 9.503], [-9.691, 6.752, 9.56], [-1.891, 6.847, 9.586], [-5.692, 6.813, 9.596], [-7.74, 10.8, 9.64], [-7.676, 5.526, 9.63], [-1.963, 1.307, 9.667], [-3.778, 5.444, 9.737], [-5.644, 8.239, 11.464], [1.76, 2.67, 11.471], [-7.753, 9.306, 11.514], [0.002, 4.221, 11.546], [-5.031, 2.478, 11.605], [-3.694, 4.4, 11.727], [-2.549, 2.252, 11.778], [-7.91, 4.544, 11.743], [-2.508, 6.04, 12.687], [-5.928, 4.244, 12.744], [-0.171, 6.051, 12.855], [-3.91, 7.964, 13.086], [-1.656, 3.925, 13.048], [-5.534, 6.371, 13.102], [-9.82, 6.658, 13.322], [3.601, 5.146, 13.43], [-6.576, 8.293, 13.686], [0.867, 3.78, 13.706], [-1.722, 1.368, 13.766], [-7.769, 5.681, 13.744], [-3.85, 4.123, 13.989], [-1.615, 7.65, 14.074], [-10.121, 4.979, 14.889], [-6.278, 4.21, 14.941], [0.618, 5.722, 14.968], [-8.294, 7.665, 14.963], [-3.678, 6.764, 15.02], [-0.977, 3.103, 15.006], [-1.741, 5.366, 15.369], [2.711, 4.506, 15.45], [-6.073, 6.466, 15.471], [0.948, 1.887, 15.513], [-3.436, 2.566, 15.518], [-4.446, 8.918, 15.596], [-4.209, 4.877, 16.204], [-8.544, 5.934, 16.455], [-1.521, 1.35, 16.422], [-2.198, 7.771, 16.487], [-6.788, 8.612, 16.463], [0.371, 4.114, 16.514], [-11.004, 5.471, 17.268], [-2.057, 3.649, 17.379], [-0.17, 6.391, 17.393], [-6.593, 4.611, 17.424], [-9.125, 8.205, 17.422], [-4.648, 7.26, 17.427], [-5.109, 9.554, 18.082], [-7.012, 6.874, 18.153], [0.029, 2.285, 18.086], [-4.425, 3.268, 18.072], [2.008, 5.064, 18.088], [-2.581, 5.908, 18.026], [-2.956, 8.185, 18.944], [-4.894, 5.463, 18.983], [-9.393, 6.361, 18.953], [-2.342, 1.849, 18.951], [-7.448, 9.138, 18.955], [-0.393, 4.567, 18.957], [-7.28, 5.024, 19.781], [-5.341, 7.761, 19.78], [1.708, 3.223, 19.76], [-2.77, 4.135, 19.745], [-0.202, 0.505, 19.759], [-0.876, 6.848, 19.738], [-5.154, 3.661, 20.602], [-3.23, 6.39, 20.592], [-7.726, 7.301, 20.593], [-0.672, 2.76, 20.59], [-9.64, 4.569, 20.616], [1.262, 5.483, 20.591], [-5.608, 5.934, 21.427], [-3.676, 8.648, 21.43], [-8.168, 9.569, 21.414], [-1.115, 5.031, 21.4], [-10.096, 6.843, 21.412], [-3.045, 2.313, 21.393], [-7.985, 5.494, 22.241], [-6.073, 8.199, 22.252], [0.992, 3.675, 22.238], [-3.498, 4.585, 22.211], [-0.929, 0.954, 22.232], [-1.576, 7.292, 22.231], [-5.865, 4.117, 23.064], [-3.946, 6.829, 23.069], [-8.441, 7.748, 23.065], [-1.374, 3.212, 23.054], [-10.349, 5.03, 23.066], [0.549, 5.938, 23.046], [-6.324, 6.382, 23.871], [-4.407, 9.121, 23.846], [2.665, 4.578, 23.864], [-1.835, 5.471, 23.861], [0.732, 1.871, 23.867], [-3.744, 2.785, 23.831], [-4.207, 5.007, 24.705], [-2.273, 7.738, 24.692], [-6.792, 8.644, 24.686], [0.309, 4.14, 24.713], [-8.679, 5.944, 24.701], [-1.62, 1.379, 24.688]]}}, {"contact_face": "(110)", "contact_strains_percent": [3.1, -4.3], "area_angstrom2": 41.8, "formula": "Ni50Si50W9", "electron_barrier_eV": 0.71, "hole_barrier_eV": 0.41, "interface_energy_J_per_m2": -0.63, "rough_electron_barriers_at_the_semiconductors_upper_and_lower_faces_from_the_field_in_its_middle_eV": [0.65, 0.77], "depth_of_the_deepest_atom_whose_bonding_differs_from_the_bulks_angstrom": 3.9, "k_mesh": [4, 4, 1], "largest_force_eV_per_angstrom": 0.086, "relaxation_settled": true, "thickest_mixed_layer_angstrom": 2.4, "contact_atoms": 59, "contact_atoms_over_3.6_angstrom_from_the_semiconductors": 29, "structure_from_the_learned_potential": {"lattice_angstrom": [[3.846, 5.44, 0.0], [-3.846, 5.44, 0.0], [-0.352, 4.786, 37.506]], "species": ["W", "W", "W", "Ni", "Ni", "Ni", "Ni", "Ni", "Ni", "Ni", "Ni", "Ni", "Si", "Ni", "Si", "Si", "Si", "Ni", "Ni", "Si", "Si", "Si", "Si", "Si", "Si", "Si", "Si", "Si", "Si", "Si", "Si", "Si", "Si", "Si", "Si", "Si", "Si", "Si", "Si", "Si", "Si", "Si", "Si", "Si", "Si", "Si", "Si", "Si", "Si", "Si", "Si", "Si", "Si", "Si", "Si", "Si", "Si", "Si", "Si", "Si", "Si", "Ni", "Ni", "Ni", "Ni", "Si", "Ni", "Si", "Si", "Si", "Ni", "Ni", "Ni", "Ni", "Ni", "Ni", "Ni", "Ni", "Ni", "W", "W", "W", "Ni", "Ni", "Ni", "Ni", "Ni", "Ni", "Ni", "Ni", "Ni", "Ni", "Ni", "Ni", "W", "W", "W", "Ni", "Ni", "Ni", "Ni", "Ni", "Ni", "Ni", "Ni", "Ni", "Ni", "Ni", "Ni"], "cartesian_positions_angstrom": [[1.709, 5.94, -14.157], [-2.127, 4.138, -14.114], [1.769, 2.302, -14.066], [-0.602, 2.311, -13.36], [-0.599, 5.915, -13.259], [3.255, 4.178, -13.194], [0.892, 7.761, -12.602], [0.866, 4.094, -12.558], [-2.886, 5.943, -12.392], [-1.312, 0.672, -11.7], [-1.447, 4.023, -11.605], [-1.317, 7.747, -11.537], [0.181, 2.348, -11.143], [0.239, 5.787, -10.865], [1.911, 4.304, -10.656], [-2.407, 2.251, -10.409], [-1.917, 5.873, -10.275], [-3.57, 4.286, -10.238], [-0.344, 7.232, -9.048], [-0.278, 2.835, -8.827], [0.374, 5.075, -8.396], [2.514, 3.919, -8.437], [-3.099, 4.762, -7.879], [1.574, 1.701, -7.876], [-2.362, 2.519, -7.791], [-1.9, 6.713, -5.631], [1.884, 6.79, -5.754], [-3.852, 5.466, -5.714], [0.02, 5.377, -5.872], [0.0, 9.519, -3.846], [0.0, 4.08, -3.846], [1.923, 2.72, -3.846], [-1.923, 2.72, -3.846], [-1.923, 6.8, -1.923], [1.923, 6.8, -1.923], [-3.846, 5.44, -1.923], [0.0, 5.44, -1.923], [0.0, 9.519, 0.0], [0.0, 4.08, 0.0], [-1.923, 8.159, 0.0], [-1.923, 2.72, 0.0], [-1.923, 6.8, 1.923], [1.923, 6.8, 1.923], [-3.846, 5.44, 1.923], [0.0, 5.44, 1.923], [0.0, 9.519, 3.846], [0.0, 4.08, 3.846], [-1.923, 8.159, 3.846], [-1.923, 2.72, 3.846], [-1.936, 6.762, 5.722], [1.926, 6.798, 5.783], [-3.864, 5.394, 5.87], [0.005, 5.463, 5.712], [0.02, 4.045, 7.554], [-1.916, 8.128, 7.634], [1.923, 8.148, 7.713], [0.019, 9.576, 7.97], [-2.147, 6.448, 9.341], [-0.105, 5.259, 9.524], [2.206, 7.074, 9.825], [2.064, 3.461, 10.107], [-0.08, 10.587, 10.101], [-0.066, 7.339, 10.608], [-0.272, 3.409, 10.857], [1.479, 5.351, 11.238], [-2.439, 3.592, 11.268], [-2.38, 7.14, 11.448], [-0.641, 5.39, 12.308], [-0.666, 1.571, 12.325], [-0.801, 8.891, 12.419], [-3.04, 5.203, 12.783], [0.843, 7.145, 12.919], [0.862, 3.519, 13.022], [-1.476, 3.486, 13.611], [2.376, 5.317, 13.73], [-1.49, 7.066, 13.762], [0.058, 1.667, 14.535], [0.071, 8.918, 14.538], [0.055, 5.289, 14.545], [-2.269, 5.278, 15.361], [1.587, 7.111, 15.368], [1.598, 3.479, 15.4], [-0.731, 7.092, 16.151], [-0.735, 3.479, 16.124], [3.113, 5.296, 16.148], [0.78, 1.662, 16.956], [0.779, 8.913, 16.961], [0.785, 5.29, 16.968], [-1.545, 5.285, 17.749], [2.304, 7.106, 17.756], [2.308, 3.472, 17.77], [-3.885, 5.285, 18.549], [-0.034, 7.098, 18.567], [-0.038, 3.479, 18.549], [-2.358, 3.474, 19.382], [1.489, 5.29, 19.384], [-2.365, 7.1, 19.364], [-0.838, 5.291, 20.2], [-0.838, 1.664, 20.187], [-0.84, 8.905, 20.194], [-3.188, 5.279, 20.977], [0.681, 7.096, 21.021], [0.663, 3.483, 20.991], [-1.647, 3.477, 21.807], [2.196, 5.285, 21.798], [-1.67, 7.097, 21.767], [-0.145, 8.894, 22.574], [-0.139, 5.293, 22.627], [-0.161, 1.67, 22.562]]}, "structure_relaxed_in_r2scan": {"lattice_angstrom": [[3.846, 5.44, 0.0], [-3.846, 5.44, 0.0], [-0.404, 4.775, 37.559]], "species": ["W", "W", "W", "Ni", "Ni", "Ni", "Ni", "Ni", "Ni", "Ni", "Ni", "Ni", "Si", "Ni", "Si", "Si", "Si", "Ni", "Ni", "Si", "Si", "Si", "Si", "Si", "Si", "Si", "Si", "Si", "Si", "Si", "Si", "Si", "Si", "Si", "Si", "Si", "Si", "Si", "Si", "Si", "Si", "Si", "Si", "Si", "Si", "Si", "Si", "Si", "Si", "Si", "Si", "Si", "Si", "Si", "Si", "Si", "Si", "Si", "Si", "Si", "Si", "Ni", "Ni", "Ni", "Ni", "Si", "Ni", "Si", "Si", "Si", "Ni", "Ni", "Ni", "Ni", "Ni", "Ni", "Ni", "Ni", "Ni", "W", "W", "W", "Ni", "Ni", "Ni", "Ni", "Ni", "Ni", "Ni", "Ni", "Ni", "Ni", "Ni", "Ni", "W", "W", "W", "Ni", "Ni", "Ni", "Ni", "Ni", "Ni", "Ni", "Ni", "Ni", "Ni", "Ni", "Ni"], "cartesian_positions_angstrom": [[1.729, 5.944, -14.195], [-2.124, 4.145, -14.165], [1.798, 2.312, -14.117], [-0.595, 2.324, -13.386], [-0.595, 5.903, -13.296], [3.271, 4.204, -13.18], [0.878, 7.756, -12.654], [0.864, 4.094, -12.592], [-2.875, 5.979, -12.434], [-1.308, 0.732, -11.697], [-1.475, 4.025, -11.637], [-1.32, 7.754, -11.566], [0.183, 2.384, -11.141], [0.252, 5.796, -10.916], [1.945, 4.321, -10.726], [-2.5, 2.283, -10.461], [-1.885, 5.875, -10.339], [-3.557, 4.328, -10.274], [-0.374, 7.155, -9.02], [-0.281, 2.827, -8.809], [0.355, 5.014, -8.285], [2.489, 3.862, -8.503], [-3.158, 4.752, -7.879], [1.528, 1.625, -7.869], [-2.392, 2.523, -7.801], [-1.905, 6.716, -5.624], [1.888, 6.806, -5.755], [-3.852, 5.471, -5.695], [0.022, 5.381, -5.844], [0.0, 9.519, -3.846], [0.0, 4.08, -3.846], [1.923, 2.72, -3.846], [-1.923, 2.72, -3.846], [-1.923, 6.8, -1.923], [1.923, 6.8, -1.923], [-3.846, 5.44, -1.923], [0.0, 5.44, -1.923], [0.0, 9.519, 0.0], [0.0, 4.08, 0.0], [-1.923, 8.159, 0.0], [-1.923, 2.72, 0.0], [-1.923, 6.8, 1.923], [1.923, 6.8, 1.923], [-3.846, 5.44, 1.923], [0.0, 5.44, 1.923], [0.0, 9.519, 3.846], [0.0, 4.08, 3.846], [-1.923, 8.159, 3.846], [-1.923, 2.72, 3.846], [-1.94, 6.775, 5.716], [1.933, 6.808, 5.777], [-3.857, 5.398, 5.856], [0.006, 5.476, 5.7], [0.028, 4.062, 7.538], [-1.898, 8.141, 7.617], [1.921, 8.168, 7.704], [0.012, 9.589, 7.938], [-2.141, 6.475, 9.331], [-0.097, 5.288, 9.518], [2.152, 7.083, 9.824], [2.074, 3.446, 10.161], [-0.091, 10.606, 10.088], [-0.086, 7.337, 10.668], [-0.288, 3.446, 10.872], [1.484, 5.35, 11.239], [-2.458, 3.605, 11.256], [-2.412, 7.111, 11.457], [-0.629, 5.387, 12.322], [-0.662, 1.558, 12.331], [-0.782, 8.874, 12.458], [-3.028, 5.187, 12.816], [0.868, 7.143, 12.932], [0.878, 3.504, 13.011], [-1.451, 3.476, 13.589], [2.379, 5.303, 13.724], [-1.476, 7.049, 13.756], [0.064, 1.648, 14.534], [0.085, 8.906, 14.559], [0.063, 5.278, 14.542], [-2.26, 5.272, 15.381], [1.593, 7.096, 15.388], [1.6, 3.471, 15.408], [-0.736, 7.085, 16.155], [-0.737, 3.466, 16.11], [3.111, 5.283, 16.152], [0.786, 1.653, 16.957], [0.798, 8.903, 16.97], [0.793, 5.285, 16.964], [-1.542, 5.28, 17.771], [2.308, 7.094, 17.78], [2.309, 3.465, 17.786], [-3.878, 5.273, 18.559], [-0.025, 7.093, 18.574], [-0.03, 3.473, 18.55], [-2.352, 3.466, 19.398], [1.488, 5.284, 19.39], [-2.362, 7.092, 19.374], [-0.841, 5.29, 20.214], [-0.837, 1.655, 20.196], [-0.844, 8.898, 20.203], [-3.189, 5.269, 20.986], [0.68, 7.098, 21.025], [0.66, 3.478, 20.99], [-1.656, 3.475, 21.842], [2.175, 5.278, 21.813], [-1.69, 7.096, 21.794], [-0.166, 8.89, 22.595], [-0.156, 5.304, 22.657], [-0.179, 1.658, 22.568]]}}, {"contact_face": "(121)", "contact_strains_percent": [1.5, -0.3], "area_angstrom2": 83.7, "formula": "Ni83Si104W17", "electron_barrier_eV": 0.54, "hole_barrier_eV": 0.58, "interface_energy_J_per_m2": -0.33, "rough_electron_barriers_at_the_semiconductors_upper_and_lower_faces_from_the_field_in_its_middle_eV": [0.41, 0.66], "depth_of_the_deepest_atom_whose_bonding_differs_from_the_bulks_angstrom": 3.9, "k_mesh": [4, 2, 1], "largest_force_eV_per_angstrom": 0.091, "relaxation_settled": true, "thickest_mixed_layer_angstrom": 3.6, "contact_atoms": 100, "contact_atoms_over_3.6_angstrom_from_the_semiconductors": 45, "structure_from_the_learned_potential": {"lattice_angstrom": [[3.846, 5.44, 0.0], [-11.539, 5.44, 0.0], [0.272, 3.782, 36.46]], "species": ["W", "W", "Ni", "Ni", "Ni", "Ni", "Ni", "Ni", "Ni", "Ni", "Ni", "W", "Ni", "Ni", "Ni", "Si", "Si", "Si", "Si", "Ni", "Ni", "Si", "W", "Si", "Ni", "Ni", "Ni", "Ni", "Ni", "Ni", "Ni", "Si", "Si", "Si", "Si", "Ni", "Si", "Si", "Si", "Ni", "Si", "Si", "Si", "Ni", "Si", "Si", "Si", "Si", "Si", "Si", "Si", "Si", "Si", "Si", "Si", "Si", "Si", "Si", "Si", "Si", "Si", "Si", "Si", "Si", "Si", "Si", "Si", "Si", "Si", "Si", "Si", "Si", "Si", "Si", "Si", "Si", "Si", "Si", "Si", "Si", "Si", "Si", "Si", "Si", "Si", "Si", "Si", "Si", "Si", "Si", "Si", "Si", "Si", "Si", "Si", "Si", "Si", "Si", "Si", "Si", "Si", "Si", "Si", "Si", "Si", "Si", "Si", "Si", "Si", "Si", "Si", "Si", "Si", "Si", "Si", "Si", "Si", "Ni", "Si", "Si", "Si", "Si", "Si", "Si", "Ni", "Ni", "Si", "Si", "Ni", "Ni", "Ni", "Ni", "Ni", "W", "Ni", "Ni", "Si", "Si", "Ni", "Si", "Si", "Si", "Si", "Si", "Ni", "Ni", "Ni", "Ni", "Ni", "Ni", "Ni", "Ni", "Ni", "Ni", "Ni", "W", "W", "Ni", "W", "Ni", "Ni", "Ni", "Ni", "Ni", "Ni", "W", "W", "W", "Ni", "Ni", "Ni", "Ni", "Ni", "Ni", "Ni", "Ni", "Ni", "Ni", "Ni", "Ni", "W", "W", "W", "Ni", "Ni", "Ni", "Ni", "Ni", "Ni", "Ni", "Ni", "Ni", "Ni", "Ni", "Ni", "W", "W", "W", "Ni", "Ni", "Ni", "Ni", "Ni", "Ni"], "cartesian_positions_angstrom": [[-4.59, 2.734, -14.638], [1.78, 4.398, -14.618], [-2.508, 4.064, -14.602], [-9.463, 7.35, -14.59], [-9.291, 4.804, -14.576], [-2.8, 6.638, -14.522], [-6.835, 3.708, -14.58], [-0.483, 5.575, -14.544], [-5.02, 7.779, -14.587], [-4.824, 5.213, -14.572], [-7.468, 8.773, -14.52], [-7.146, 6.23, -14.417], [-2.288, 1.563, -14.526], [-0.212, 3.01, -14.455], [0.016, 0.478, -14.44], [-2.116, 5.31, -12.795], [-9.313, 6.246, -12.636], [-6.226, 7.923, -12.716], [-1.459, 0.316, -12.604], [-5.943, 2.244, -12.213], [-1.646, 2.926, -12.465], [-5.641, 4.518, -12.53], [-8.102, 4.003, -12.5], [-3.692, 1.559, -12.637], [0.24, 4.81, -12.304], [2.001, 3.1, -12.359], [-4.396, 6.475, -12.458], [-10.948, 4.537, -12.332], [0.188, 1.374, -11.604], [-7.048, 6.203, -11.454], [-1.739, 4.808, -10.647], [-7.758, 8.367, -10.955], [0.392, 3.347, -10.631], [-7.691, 2.425, -10.666], [-2.046, 2.101, -10.392], [-3.84, 3.418, -11.352], [0.298, 5.67, -9.921], [-10.642, 5.224, -10.104], [-8.261, 4.904, -9.987], [-9.4, 7.324, -9.916], [-1.636, 7.141, -9.966], [-3.749, 4.878, -9.65], [-5.464, 6.423, -9.811], [-0.22, 1.666, -9.104], [0.854, 4.758, -7.782], [-7.775, 8.518, -8.601], [-0.67, -0.193, -7.916], [-7.743, 3.961, -7.844], [-3.666, 3.918, -7.574], [-5.685, 7.784, -7.854], [-5.698, 2.694, -7.786], [1.453, 2.485, -7.806], [-1.74, 2.544, -7.715], [-5.792, 6.704, -5.786], [-1.931, 6.815, -5.813], [-9.618, 6.805, -5.776], [-1.889, 1.404, -5.684], [-7.739, 5.359, -5.868], [-3.816, 5.403, -5.751], [-11.534, 5.493, -5.693], [0.026, 5.519, -5.726], [-7.693, 4.08, -3.846], [-3.846, 4.08, -3.846], [-7.693, 9.519, -3.846], [0.0, 4.08, -3.846], [-5.77, 8.159, -3.846], [-5.77, 2.72, -3.846], [-9.616, 8.159, -3.846], [-1.923, 2.72, -3.846], [-5.77, 6.8, -1.923], [-1.923, 6.8, -1.923], [-9.616, 6.8, -1.923], [-1.923, 1.36, -1.923], [-7.693, 5.44, -1.923], [-3.846, 5.44, -1.923], [-11.539, 5.44, -1.923], [0.0, 5.44, -1.923], [-7.693, 4.08, 0.0], [-3.846, 4.08, 0.0], [-7.693, 9.519, 0.0], [0.0, 4.08, 0.0], [-5.77, 8.159, 0.0], [-5.77, 2.72, 0.0], [-9.616, 8.159, 0.0], [-1.923, 2.72, 0.0], [-5.77, 6.8, 1.923], [-1.923, 6.8, 1.923], [-9.616, 6.8, 1.923], [-1.923, 1.36, 1.923], [-7.693, 5.44, 1.923], [-3.846, 5.44, 1.923], [-11.539, 5.44, 1.923], [0.0, 5.44, 1.923], [-7.693, 4.08, 3.846], [-3.846, 4.08, 3.846], [-7.693, 9.519, 3.846], [0.0, 4.08, 3.846], [-5.77, 8.159, 3.846], [-5.77, 2.72, 3.846], [-9.616, 8.159, 3.846], [-1.923, 2.72, 3.846], [-5.784, 6.784, 5.749], [-1.92, 6.838, 5.842], [-9.591, 6.796, 5.758], [-1.962, 1.32, 5.746], [-7.681, 5.42, 5.768], [-3.836, 5.473, 5.748], [-11.535, 5.472, 5.771], [-0.042, 5.433, 5.74], [-0.057, 3.989, 7.581], [-7.729, 3.97, 7.633], [-3.834, 4.15, 7.675], [-5.835, 8.155, 7.638], [1.987, 2.789, 7.654], [-1.953, 2.656, 7.667], [-7.667, 9.618, 7.73], [-1.919, 8.055, 7.911], [-5.224, 4.426, 9.453], [-3.306, 5.866, 9.428], [-5.729, 6.722, 9.483], [-0.398, 5.163, 9.562], [-7.584, 5.227, 9.594], [-9.359, 6.968, 9.621], [-2.323, 1.343, 9.616], [-3.314, 8.147, 9.748], [-2.754, 3.568, 9.759], [-11.148, 5.42, 9.764], [1.918, 4.282, 9.9], [-0.792, 7.431, 10.26], [2.658, 5.9, 11.433], [-4.517, 6.538, 11.4], [-8.925, 8.334, 11.479], [0.377, 3.953, 11.541], [-1.946, 5.299, 11.543], [-6.457, 4.688, 11.564], [-8.664, 5.87, 11.565], [-4.186, 4.043, 11.628], [-6.759, 7.452, 11.674], [-6.865, 9.814, 11.68], [-1.614, 2.772, 11.79], [-4.692, 9.018, 11.825], [-2.546, 7.746, 11.82], [0.391, 6.223, 11.9], [0.781, 1.562, 11.978], [-4.952, 4.947, 13.624], [-2.63, 3.86, 13.619], [-2.262, 1.363, 13.658], [-5.206, 7.491, 13.637], [-7.501, 8.564, 13.7], [-6.979, 3.48, 13.711], [-0.007, 0.231, 13.723], [-0.234, 2.781, 13.713], [-2.916, 6.342, 13.681], [-0.536, 5.22, 13.735], [-9.447, 7.112, 13.77], [1.821, 4.222, 13.714], [-4.652, 2.358, 13.694], [-9.299, 4.605, 13.748], [-7.212, 5.976, 13.768], [-6.885, 9.934, 15.764], [-1.731, 2.701, 15.732], [-4.332, 6.304, 15.71], [2.347, 5.591, 15.744], [-4.064, 3.759, 15.695], [-6.638, 7.387, 15.738], [0.561, 1.584, 15.801], [-2.014, 5.217, 15.772], [-4.595, 8.829, 15.776], [0.322, 4.132, 15.76], [-2.276, 7.745, 15.734], [-8.678, 5.936, 15.801], [-8.915, 8.502, 15.77], [0.078, 6.674, 15.74], [-6.344, 4.833, 15.767], [-8.069, 7.316, 17.823], [0.904, 5.502, 17.809], [-5.49, 3.672, 17.8], [1.151, 2.963, 17.81], [-1.396, 6.579, 17.793], [-7.827, 4.759, 17.816], [3.202, 4.418, 17.837], [-3.19, 2.608, 17.779], [-5.77, 6.221, 17.793], [-0.895, 1.519, 17.83], [-3.474, 5.143, 17.785], [-6.044, 8.771, 17.815], [-10.12, 5.855, 17.843], [-1.136, 4.063, 17.824], [-3.699, 7.672, 17.794], [-9.267, 4.697, 19.911], [-0.282, 2.882, 19.883], [-2.832, 6.492, 19.828], [-0.033, 0.306, 19.91], [-2.61, 3.973, 19.848], [-5.172, 7.611, 19.804], [-9.533, 7.224, 19.85], [-0.528, 5.423, 19.896], [-6.929, 3.611, 19.835], [1.732, 4.328, 19.873], [-4.627, 2.508, 19.862], [-7.203, 6.14, 19.855], [-7.474, 8.695, 19.907], [-2.34, 1.42, 19.848], [-4.89, 5.07, 19.873]]}, "structure_relaxed_in_r2scan": {"lattice_angstrom": [[3.846, 5.44, 0.0], [-11.539, 5.44, 0.0], [0.242, 3.76, 36.442]], "species": ["W", "W", "Ni", "Ni", "Ni", "Ni", "Ni", "Ni", "Ni", "Ni", "Ni", "W", "Ni", "Ni", "Ni", "Si", "Si", "Si", "Si", "Ni", "Ni", "Si", "W", "Si", "Ni", "Ni", "Ni", "Ni", "Ni", "Ni", "Ni", "Si", "Si", "Si", "Si", "Ni", "Si", "Si", "Si", "Ni", "Si", "Si", "Si", "Ni", "Si", "Si", "Si", "Si", "Si", "Si", "Si", "Si", "Si", "Si", "Si", "Si", "Si", "Si", "Si", "Si", "Si", "Si", "Si", "Si", "Si", "Si", "Si", "Si", "Si", "Si", "Si", "Si", "Si", "Si", "Si", "Si", "Si", "Si", "Si", "Si", "Si", "Si", "Si", "Si", "Si", "Si", "Si", "Si", "Si", "Si", "Si", "Si", "Si", "Si", "Si", "Si", "Si", "Si", "Si", "Si", "Si", "Si", "Si", "Si", "Si", "Si", "Si", "Si", "Si", "Si", "Si", "Si", "Si", "Si", "Si", "Si", "Si", "Ni", "Si", "Si", "Si", "Si", "Si", "Si", "Ni", "Ni", "Si", "Si", "Ni", "Ni", "Ni", "Ni", "Ni", "W", "Ni", "Ni", "Si", "Si", "Ni", "Si", "Si", "Si", "Si", "Si", "Ni", "Ni", "Ni", "Ni", "Ni", "Ni", "Ni", "Ni", "Ni", "Ni", "Ni", "W", "W", "Ni", "W", "Ni", "Ni", "Ni", "Ni", "Ni", "Ni", "W", "W", "W", "Ni", "Ni", "Ni", "Ni", "Ni", "Ni", "Ni", "Ni", "Ni", "Ni", "Ni", "Ni", "W", "W", "W", "Ni", "Ni", "Ni", "Ni", "Ni", "Ni", "Ni", "Ni", "Ni", "Ni", "Ni", "Ni", "W", "W", "W", "Ni", "Ni", "Ni", "Ni", "Ni", "Ni"], "cartesian_positions_angstrom": [[-4.598, 2.753, -14.593], [1.791, 4.44, -14.597], [-2.515, 4.097, -14.476], [-9.445, 7.371, -14.6], [-9.286, 4.846, -14.579], [-2.786, 6.694, -14.497], [-6.84, 3.749, -14.6], [-0.487, 5.614, -14.475], [-5.02, 7.803, -14.589], [-4.816, 5.225, -14.595], [-7.446, 8.79, -14.528], [-7.135, 6.268, -14.442], [-2.282, 1.59, -14.486], [-0.179, 3.056, -14.452], [0.032, 0.526, -14.413], [-2.056, 5.441, -12.72], [-9.334, 6.256, -12.652], [-6.193, 7.907, -12.705], [-1.409, 0.394, -12.6], [-5.842, 2.278, -12.053], [-1.472, 2.863, -12.443], [-5.709, 4.562, -12.59], [-8.106, 4.038, -12.523], [-3.63, 1.698, -12.52], [0.311, 4.91, -12.271], [1.948, 3.086, -12.392], [-4.361, 6.454, -12.508], [-10.921, 4.518, -12.37], [0.253, 1.307, -11.522], [-7.092, 6.21, -11.447], [-1.635, 4.574, -10.62], [-7.795, 8.357, -11.016], [0.376, 3.345, -10.678], [-7.701, 2.434, -10.73], [-2.037, 2.136, -10.38], [-3.673, 3.912, -11.912], [0.26, 5.752, -9.881], [-10.639, 5.156, -10.065], [-8.233, 4.891, -9.981], [-9.416, 7.408, -9.884], [-1.95, 6.733, -9.739], [-3.713, 4.886, -9.751], [-5.46, 6.423, -9.853], [-0.21, 1.646, -9.108], [0.88, 4.764, -7.778], [-7.761, 8.587, -8.641], [-0.676, -0.16, -7.876], [-7.747, 3.934, -7.838], [-3.708, 3.814, -7.692], [-5.691, 7.766, -7.868], [-5.755, 2.583, -7.737], [1.404, 2.517, -7.795], [-1.652, 2.589, -7.653], [-5.789, 6.69, -5.786], [-1.959, 6.765, -5.768], [-9.615, 6.829, -5.775], [-1.895, 1.39, -5.66], [-7.744, 5.356, -5.868], [-3.837, 5.33, -5.82], [-11.526, 5.508, -5.668], [0.023, 5.51, -5.723], [-7.693, 4.08, -3.846], [-3.846, 4.08, -3.846], [-7.693, 9.519, -3.846], [0.0, 4.08, -3.846], [-5.77, 8.159, -3.846], [-5.77, 2.72, -3.846], [-9.616, 8.159, -3.846], [-1.923, 2.72, -3.846], [-5.77, 6.8, -1.923], [-1.923, 6.8, -1.923], [-9.616, 6.8, -1.923], [-1.923, 1.36, -1.923], [-7.693, 5.44, -1.923], [-3.846, 5.44, -1.923], [-11.539, 5.44, -1.923], [0.0, 5.44, -1.923], [-7.693, 4.08, 0.0], [-3.846, 4.08, 0.0], [-7.693, 9.519, 0.0], [0.0, 4.08, 0.0], [-5.77, 8.159, 0.0], [-5.77, 2.72, 0.0], [-9.616, 8.159, 0.0], [-1.923, 2.72, 0.0], [-5.77, 6.8, 1.923], [-1.923, 6.8, 1.923], [-9.616, 6.8, 1.923], [-1.923, 1.36, 1.923], [-7.693, 5.44, 1.923], [-3.846, 5.44, 1.923], [-11.539, 5.44, 1.923], [0.0, 5.44, 1.923], [-7.693, 4.08, 3.846], [-3.846, 4.08, 3.846], [-7.693, 9.519, 3.846], [0.0, 4.08, 3.846], [-5.77, 8.159, 3.846], [-5.77, 2.72, 3.846], [-9.616, 8.159, 3.846], [-1.923, 2.72, 3.846], [-5.788, 6.786, 5.752], [-1.939, 6.837, 5.83], [-9.602, 6.795, 5.75], [-1.968, 1.315, 5.743], [-7.692, 5.423, 5.764], [-3.838, 5.458, 5.766], [-11.542, 5.468, 5.766], [-0.056, 5.43, 5.739], [-0.061, 4.001, 7.589], [-7.74, 3.989, 7.631], [-3.836, 4.075, 7.662], [-5.842, 8.175, 7.632], [1.979, 2.791, 7.636], [-1.935, 2.625, 7.679], [-7.687, 9.642, 7.743], [-1.949, 8.058, 7.892], [-5.242, 4.423, 9.429], [-3.334, 5.871, 9.44], [-5.71, 6.753, 9.474], [-0.402, 5.168, 9.585], [-7.553, 5.267, 9.587], [-9.335, 6.996, 9.623], [-2.357, 1.376, 9.67], [-3.323, 8.152, 9.735], [-2.768, 3.614, 9.741], [-11.07, 5.412, 9.791], [1.925, 4.329, 9.901], [-0.747, 7.464, 10.412], [2.689, 5.878, 11.437], [-4.515, 6.543, 11.396], [-8.904, 8.37, 11.487], [0.39, 3.939, 11.549], [-1.926, 5.29, 11.568], [-6.466, 4.695, 11.565], [-8.656, 5.884, 11.571], [-4.174, 4.074, 11.613], [-6.746, 7.44, 11.662], [-6.83, 9.794, 11.707], [-1.593, 2.763, 11.782], [-4.674, 9.033, 11.885], [-2.574, 7.739, 11.819], [0.424, 6.183, 11.933], [0.8, 1.562, 11.997], [-4.932, 4.94, 13.598], [-2.595, 3.843, 13.636], [-2.241, 1.357, 13.67], [-5.187, 7.481, 13.626], [-7.486, 8.554, 13.702], [-6.95, 3.469, 13.72], [0.009, 0.214, 13.734], [-0.233, 2.784, 13.716], [-2.888, 6.333, 13.69], [-0.523, 5.238, 13.77], [-9.437, 7.11, 13.788], [1.833, 4.219, 13.733], [-4.632, 2.361, 13.692], [-9.294, 4.608, 13.77], [-7.202, 5.972, 13.779], [-6.883, 9.933, 15.772], [-1.724, 2.705, 15.767], [-4.327, 6.308, 15.71], [2.353, 5.599, 15.758], [-4.052, 3.768, 15.698], [-6.624, 7.39, 15.741], [0.573, 1.588, 15.811], [-2.005, 5.22, 15.801], [-4.58, 8.826, 15.784], [0.342, 4.13, 15.763], [-2.245, 7.747, 15.731], [-8.652, 5.919, 15.799], [-8.91, 8.495, 15.772], [0.079, 6.693, 15.735], [-6.332, 4.83, 15.766], [-8.075, 7.327, 17.812], [0.894, 5.526, 17.81], [-5.49, 3.687, 17.819], [1.155, 2.98, 17.814], [-1.393, 6.598, 17.814], [-7.813, 4.758, 17.829], [3.206, 4.426, 17.823], [-3.194, 2.622, 17.794], [-5.763, 6.228, 17.791], [-0.876, 1.521, 17.834], [-3.459, 5.15, 17.796], [-6.028, 8.767, 17.811], [-10.12, 5.856, 17.83], [-1.137, 4.07, 17.833], [-3.688, 7.67, 17.79], [-9.29, 4.711, 19.9], [-0.287, 2.916, 19.905], [-2.846, 6.528, 19.879], [-0.039, 0.32, 19.901], [-2.61, 4.003, 19.869], [-5.162, 7.62, 19.806], [-9.545, 7.233, 19.833], [-0.54, 5.455, 19.897], [-6.924, 3.625, 19.853], [1.723, 4.346, 19.844], [-4.633, 2.532, 19.892], [-7.2, 6.15, 19.83], [-7.504, 8.705, 19.881], [-2.34, 1.452, 19.843], [-4.891, 5.091, 19.88]]}}], "notes_on_the_results": {"notes": ["the chemical potentials given are in the middle of the range that the two crystals allow; the search could add or remove atoms at those, as if from a reservoir, and the interface energy includes what that gained; had the two crystals been their only source, with pure elements left over, the same cells would give about −0.6 J/m², or less if those elements reacted in turn", "in all of its cells the two crystals have mixed, so the interface isn't abrupt: the barrier there is that of the mixed layer found, and not of the contact's own crystal and face, and the interface energy includes the heat of that reaction, as far as this thin cell and short search let it go"]}, "run_times": ["structure search with the learned potential PET-MAD, 9 runs (109 to 235 atoms): 647 to 1,385 s each on 16 vCPUs (AMD EPYC, Intel Xeon).", "r²SCAN relaxation in our DFT code, 4 runs (109 to 235 atoms): 81 to 445 s each on 16 vCPUs (AMD EPYC, Intel Xeon).", "r²SCAN single point in our DFT code (235 atoms): 544 s on 60 vCPUs (AMD EPYC).", "r²SCAN single point in our DFT code (234 atoms): 144 s on 60 vCPUs (AMD EPYC).", "r²SCAN single point in our DFT code, 2 runs (109 to 204 atoms): 177 to 219 s each on 16 vCPUs (AMD EPYC, Intel Xeon)."]}